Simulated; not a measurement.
{"subject": "Segregation of Mo in place of Si to the (101) twin boundary of NiSi (MnP type)", "series": ["Guests in place of Si at the (101) twin boundary of NiSi (MnP type), in which the guest changes", "Mo in place of Si at the grain boundaries of NiSi (MnP type), in which the boundary changes"], "method": "Plane-wave PAW r²SCAN, at a cutoff of 480 eV, with no spin–orbit coupling, zero-point energy or entropy. The periodic cell has 224 sites and one guest for every 1.01 nm² of the boundary, 10.1 Å from its images. Its size is fixed, and its second boundary, whose atoms are held, is 13.3 Å away. The learned potential PET-MAD proposed forms at the boundary from 50 starts. r²SCAN relaxed 7 of those forms, mostly the likeliest to be lowest. The perfect crystal, in a cell of 96 sites, was searched likewise. Throughout, the perfect crystal included, the guest replaces one Si atom. It may prefer another sort of site, which isn't compared here. The boundary has more symmetry than the whole cell, so some of the forms that were relaxed may be near copies. Only the lowest of any that match is listed. A guest beside a vacancy wasn't tried, and a large one may lie lower there. Relaxations ran to 0.015 eV/Å, looser than the program's default, on 4 k-points with a Gaussian smearing of 0.25 eV. Each energy is a single point on 21 k-points, at a smearing of 0.15 eV, with a search for lower electronic states, extrapolated to no smearing. In those the program solves a few k-points and interpolates to the rest, which isn't its default, and the search's trials take a coarser mesh. The other cells' meshes are about as dense. The other methods are such single points on r²SCAN's lowest structures, scaled to their own volume of NiSi: PBEsol (360 eV, lengths × 0.9978) and RPBE (360 eV, lengths × 1.0162). Neighbours are an element's atoms up to 1.25 times as far as its nearest. A segregation energy is a form's energy less that of the guest's lowest form in the perfect crystal, so a negative one means that the boundary binds it. Whether the guest would dissolve or precipitate isn't tested.", "known_errors": "In our tests on 6 cases in conducting compounds, twice the area moved the lowest segregation energy by 0.03 eV on average (3% of the mean size, and at most 0.05 eV), and the change in the work of separation by 0.02 eV on average (2% of the mean size, and at most 0.03 eV). Harder searches on other potentials found a form over 0.05 eV lower, in the bulk or at the boundary, in 1 of 20 random cases, and on the faces in 1 of 20. The wider cells were of NiAl, RuAl and TiN, the searches were in those, ZrN and TaN, and neither had a silicide or an antisite.", "lab_check": "Too few measurements could be compared to pass or fail our segregation energies in conducting compounds. Against the only one, a loosely measured free energy in NiAl, r²SCAN bound the guest too strongly, by 438% of the measured size.", "clean_boundary": {"method": "r²SCAN", "crystal": "MnP type", "disorientation_deg": 85.01, "energy_J_m2": 0.573, "excess_volume_A": 0.15, "work_of_separation_J_m2": 3.5, "roomiest_hole_radius_A": 2.06, "roomiest_hole_radius_in_the_bulk_A": 1.93, "repeat_in_coincidence_cells": 2, "found_by": "A search of 978 trials on interatomic potentials, ranked by the learned PET-MAD, varied the grains' slide, the boundary's number of atoms and its repeat, at the crystal's composition. r²SCAN relaxed the lowest candidates, and this is the lowest of those that ended soundly, or the simplest that ties with it."}, "in_the_perfect_crystal": [{"form": "in place of Si", "r²SCAN": {"site_without_the_guest": {"neighbours": "6 Ni at a mean 2.34 Å and 4 Si at a mean 2.91 Å", "Voronoi_volume_A3": 12.3}, "guest_off_that_site_A": 0.37, "guest_to_neighbours_A": {"Ni": [2.39, 2.39, 2.55, 2.55, 2.56, 2.6], "Si": [2.67, 2.68, 2.83, 2.95, 3.03, 3.03]}, "guest_Voronoi_volume_A3": 13.5, "largest_move_of_the_host_A": 0.32, "guest_Bader_charge_e": 0.74, "guest_Hirshfeld_moment_muB": 1.03}, "PBEsol": {"guest_Hirshfeld_moment_muB": 0.0}, "RPBE": {"guest_Hirshfeld_moment_muB": 0.28}}], "at_the_boundary": [{"form": "in place of Si, 0.2 Å from the plane (the roomiest site)", "r²SCAN": {"site_without_the_guest": {"neighbours": "5 Ni at a mean 2.33 Å and 5 Si at a mean 2.96 Å", "Voronoi_volume_A3": 13.5}, "guest_to_neighbours_A": {"Ni": [2.39, 2.48, 2.48, 2.49, 2.49, 2.96], "Si": [2.74, 2.74, 2.98, 3.04, 3.04]}, "guest_Voronoi_volume_A3": 14.7, "largest_move_of_the_host_A": 0.22, "guest_Bader_charge_e": 0.81, "guest_Hirshfeld_moment_muB": 0.0, "segregation_energy_eV": -1.24}, "PBEsol": {"guest_Hirshfeld_moment_muB": 0.0}, "RPBE": {"guest_Hirshfeld_moment_muB": 0.0}}, {"form": "in place of Si, 1.8 Å from the plane", "r²SCAN": {"site_without_the_guest": {"neighbours": "5 Ni at a mean 2.34 Å and 5 Si at a mean 2.83 Å", "Voronoi_volume_A3": 13.4}, "guest_to_neighbours_A": {"Ni": [2.35, 2.38, 2.43, 2.58, 2.58], "Si": [2.64, 2.66, 2.71, 2.78, 2.86]}, "guest_Voronoi_volume_A3": 14.0, "largest_move_of_the_host_A": 0.25, "guest_Bader_charge_e": 0.76, "guest_Hirshfeld_moment_muB": 0.0, "segregation_energy_eV": -0.75}}, {"form": "in place of Si, 3.2 Å from the plane", "r²SCAN": {"site_without_the_guest": {"neighbours": "6 Ni at a mean 2.37 Å and 4 Si at a mean 2.83 Å", "Voronoi_volume_A3": 12.6}, "guest_off_that_site_A": 0.44, "guest_to_neighbours_A": {"Ni": [2.45, 2.46, 2.46, 2.61, 2.69, 2.7], "Si": [2.48, 2.48, 2.57]}, "guest_Voronoi_volume_A3": 13.7, "largest_move_of_the_host_A": 0.28, "guest_Bader_charge_e": 0.62, "guest_Hirshfeld_moment_muB": 0.0, "segregation_energy_eV": -0.26}}], "lowest_form": {"segregation_energy_eV": {"r²SCAN": -1.24, "PBEsol": -1.19, "RPBE": -1.1}, "agreement": "The methods agree on the sign. In r²SCAN, PBEsol and RPBE the boundary binds the guest. They span 0.14 eV, or 11% of the largest."}, "cohesion": {"method": "The cell is parted at the weakest cut that was found for the clean boundary (others may be as weak) by 13 Å of vacuum, with a dipole correction, and relaxed. The change in the work of separation is the guest's energy on the faces less that in its lowest form at the boundary (Rice and Wang's measure), so a positive one strengthens it and a negative one embrittles it. This is ideal brittle parting, with no plasticity, and it matters only as far as the guest gathers there. r²SCAN relaxed 6 of the potential's forms on the faces.", "lab_check": "Too few measurements could be compared to pass or fail our changes to cohesion in conducting compounds. r²SCAN had the right sign for 0 of 2 guests that mechanical tests find to strengthen NiAl's boundaries, or for 2 of 2 with the guest left where the cut finds it. No other compound was checked.", "doubts": ["Some of these results are doubtful; see the notes after them."], "with_the_guest_in_its_lowest_form_on_or_just_under_either_face": {"form": "0.3 Å beneath the outermost plane of a face that ends in Ni and Si, with one Si site left empty 1.6 Å away", "r²SCAN": {"site_without_the_guest": {"neighbours": "5 Ni at a mean 2.47 Å and 2 Si at a mean 2.53 Å"}, "guest_off_that_site_A": 1.64, "guest_to_neighbours_A": {"Ni": [2.25, 2.77, 2.77], "Si": [2.58, 2.61, 2.61, 2.74, 2.75]}, "largest_move_of_the_host_A": 1.06, "guest_Bader_charge_e": 0.61, "guest_Hirshfeld_moment_muB": 0.39, "change_in_work_function_eV": -0.3}, "PBEsol": {"guest_Hirshfeld_moment_muB": 0.0}, "RPBE": {"guest_Hirshfeld_moment_muB": 0.0}}, "with_the_guest_left_where_that_cut_finds_it": "the same form", "notes_on_the_results": {"doubts": ["A form that counts on the faces moves three or more of the host's atoms by over 0.6 Å in this narrow cell, so its energy may depend on the coverage. ", "So its faces are metastable, and the value of a guest that disturbs them is unsure by up to about 1.3 eV."]}}, "structure": {"about": "The lowest form at the boundary, relaxed in r²SCAN, in Å, from the guest outwards. The boundary is normal to z.", "cell": [[6.689, 7.559, 0.0], [-6.689, 7.559, 0.0], [0.0, 0.0, 26.658]], "atoms": "Mo 0.00 0.00 0.00; Ni 0.00 1.10 2.12; Ni -2.11 -1.29 -0.03; Ni 2.12 -1.29 -0.03; Ni -1.75 1.00 -1.46; Ni 1.75 1.00 -1.46; Si -1.70 -0.46 2.09; Si 1.70 -0.46 2.09; Ni 0.00 -2.57 -1.46; Si 0.00 0.73 -2.89; Si -1.68 -1.16 -2.25; Si 1.69 -1.16 -2.25; Ni -1.89 2.42 0.65; Ni 1.89 2.42 0.65; Si -3.42 0.63 0.04; Si 3.43 0.63 0.04; Si 0.00 -3.71 0.50; Si 0.00 3.72 0.47; Ni -1.57 -2.79 2.00; Ni 1.58 -2.79 2.00; Si 1.69 3.27 -1.53; Si -1.69 3.27 -1.53; Ni 0.00 -1.46 -3.82; Si 0.00 0.01 4.17; Si -1.68 2.56 2.90; Si 1.69 2.56 2.90; Ni -3.41 1.09 2.23; Ni 3.42 1.09 2.23; Si -3.43 0.76 -2.95; Si 3.44 0.76 -2.95; Ni -3.37 -2.71 -1.63; Ni 3.38 -2.71 -1.63; Ni -1.67 2.24 -3.74; Ni 1.68 2.24 -3.74; Si -3.38 -3.20 0.58; Si 3.39 -3.20 0.58; Si 0.00 -3.05 3.60; Si -1.66 -4.23 -1.52; Si 1.66 -4.24 -1.53; Ni -1.69 -1.52 4.31; Ni 1.70 -1.53 4.31; Ni -4.80 -1.32 -0.05; Ni 0.00 2.26 4.44; Ni 4.80 -1.32 -0.05; Ni 0.00 4.85 -1.50; Si 0.00 -3.69 -3.51; Si 0.00 3.79 -3.55; Ni 0.00 0.74 -5.19; Ni -3.34 -1.46 -3.85; Ni 3.34 -1.46 -3.85; Ni -1.51 4.71 1.99; Ni 1.52 4.71 1.99; Si -3.36 0.03 4.19; Si 3.36 0.03 4.18; Ni -1.89 -5.04 0.65; Ni 1.89 -5.04 0.65; Ni -5.18 0.99 -1.40; Ni 5.18 0.99 -1.40; Si -5.05 -0.53 2.12; Si 5.05 -0.53 2.12; Si -5.02 -1.19 -2.29; Si 5.03 -1.19 -2.29; Si -1.67 -0.82 -5.37; Si 1.68 -0.83 -5.39; Si -3.36 -3.04 3.49; Si 3.37 -3.04 3.49; Si 0.00 4.46 3.63; Si -1.65 -4.94 2.89; Si 1.66 -4.94 2.89; Ni -3.35 2.31 4.44; Ni 3.36 2.31 4.44; Ni -1.68 0.67 5.76; Ni 1.68 0.67 5.76; Si -3.33 -3.76 -3.61; Si 3.34 -3.76 -3.61; Ni -1.66 -3.09 -5.17; Ni 1.66 -3.09 -5.17; Ni 3.36 0.75 -5.23; Ni -3.36 0.75 -5.23; Ni 0.00 -3.03 5.84; Si -1.67 2.25 -6.00; Si 1.67 2.24 -6.00; Ni -1.63 -5.28 -3.75; Ni 1.63 -5.28 -3.75; Ni 0.00 -6.45 2.11; Ni -5.01 -1.55 4.33; Ni 5.02 -1.55 4.33; Si -1.67 2.94 5.98; Si 1.68 2.93 5.99; Ni 0.00 -5.27 4.44; Si -1.67 -1.53 6.59; Si 1.68 -1.53 6.59; Ni -1.66 4.45 -5.16; Ni 1.67 4.45 -5.17; Ni 0.01 6.04 -3.85; Si 0.01 -0.28 -7.33; Si 0.01 0.40 7.33; Ni -3.35 -3.04 5.80; Ni 3.35 -3.03 5.80; Ni 0.00 4.52 5.85; Si 5.02 -0.85 -5.39; Si -5.02 -0.85 -5.40; Si 0.00 -6.87 -3.04; Si 0.00 -3.37 -6.75; Si 0.00 -7.55 0.11; Ni 5.02 0.68 5.76; Ni -5.02 0.68 5.77; Si -1.67 -4.61 5.99; Si 1.67 -4.62 6.00; Ni 0.00 1.98 -7.58; Ni -1.67 -1.86 -7.48; Si 0.01 4.17 -6.74; Ni 1.68 -1.86 -7.52; Si 3.35 0.40 7.33; Si -3.35 0.40 7.33; Si -3.35 -0.28 -7.35; Si 3.35 -0.28 -7.35; Si -1.66 -5.29 -6.01; Si 1.67 -5.29 -6.02; Si 3.35 -3.37 -6.73; Si -3.35 -3.37 -6.73; Ni 0.00 -1.80 8.17; Si 5.02 -1.52 6.60; Si -5.01 -1.53 6.60; Ni -1.67 1.91 8.09; Ni -3.34 1.98 -7.57; Ni 1.68 1.91 8.13; Ni 3.35 1.98 -7.57; Si 0.00 -7.53 4.15; Ni 0.00 -6.81 -5.27; Si 0.00 3.49 7.95; Si 0.00 -4.07 7.95; Ni -3.34 -1.80 8.17; Ni 3.36 -1.80 8.17; Ni 1.67 0.34 -8.89; Ni -1.67 0.38 -8.89; Ni 5.02 -1.87 -7.49; Ni -5.01 -1.87 -7.54; Si -3.34 3.50 7.94; Si 3.35 3.50 7.94; Ni 0.00 -5.58 -7.59; Ni 0.01 0.41 9.60; Ni 0.01 -3.37 -9.01; Si 1.67 2.63 -9.15; Si -1.67 2.63 -9.20; Ni 0.01 4.19 -9.01; Si 1.67 -1.15 9.74; Ni 0.00 5.75 8.17; Ni -1.67 -5.65 8.09; Si -1.67 -1.15 9.80; Si -1.67 -1.83 -9.71; Ni 1.68 -5.65 8.13; Si 1.68 -1.87 -9.83; Ni 3.34 0.41 9.60; Ni -3.35 0.41 9.60; Ni 3.34 -3.37 -9.01; Ni -3.35 -3.37 -9.01; Ni -5.01 0.34 -8.90; Ni -1.67 -3.40 9.49; Ni 5.02 0.38 -8.90; Ni 1.68 -3.44 9.49; Si 0.01 -7.16 7.33; Si 0.00 7.27 -7.36; Si 0.01 0.07 -10.45; Ni 1.67 4.12 9.49; Ni -1.67 4.15 9.49; Si 1.68 -4.93 -9.15; Si -1.67 -4.93 -9.21; Si -1.67 1.95 10.31; Si 1.68 1.91 10.43; Si 3.34 0.07 -10.45; Si -3.34 0.07 -10.45; Si -5.01 -1.15 9.74; Si 5.02 -1.15 9.80; Si 5.02 -1.83 -9.72; Si -5.01 -1.86 -9.84; Ni 1.68 1.58 -11.12; Ni -1.67 1.54 -11.25; Ni -0.12 -2.10 -11.33; Si 0.00 3.14 -11.21; Si 0.01 -3.71 11.04; Si 0.01 3.85 11.04; Si 0.00 -0.63 11.80; Si -1.67 -5.61 10.31; Ni -3.21 -2.10 -11.33; Ni 0.01 -7.15 9.60; Si 1.68 -5.65 10.43; Ni 3.48 -2.10 -11.33; Ni 1.68 -2.20 11.72; Ni -0.12 1.68 11.93; Si 0.00 -4.41 -11.21; Si -3.34 3.15 -11.21; Si 3.35 3.15 -11.21; Si 3.34 -3.71 11.04; Si -3.35 -3.71 11.04; Ni -1.67 -2.24 11.85; Si -3.34 -0.63 11.80; Si 3.35 -0.63 11.80; Ni -5.01 1.58 -11.12; Ni 5.02 1.54 -11.25; Ni -3.21 1.68 11.93; Ni 3.48 1.68 11.93; Ni -0.12 5.46 -11.33; Ni 0.27 0.15 -12.69; Si 0.01 -7.49 -10.45; Si 1.68 -1.77 -12.73; Si -1.67 -1.10 -12.82; Ni 1.68 5.36 11.72; Ni 3.08 0.15 -12.69; Ni -1.67 5.32 11.85; Ni -3.61 0.15 -12.69; Ni -0.12 -5.88 11.93; Si 1.68 2.01 13.33; Si -1.67 2.67 -13.24; Si 0.00 6.92 11.80; Ni 0.27 -3.63 13.28; Si -5.01 -1.77 -12.73; Si 5.02 -1.10 -12.82; Ni 0.27 3.93 13.28; Ni 3.08 -3.63 13.28; Ni 3.08 3.93 13.28; Si -1.67 -4.88 -13.24; Ni -6.42 0.15 -12.69; Si 1.68 -5.55 13.33"}, "run_times": ["relaxations with the learned potential PET-MAD, which propose the guest's sites, 3 runs (96 to 224 atoms): 91 to 578 s each on 16 vCPUs (AMD EPYC, Intel Xeon).", "r²SCAN relaxation, 3 runs (96 atoms): 98 to 548 s each on 8 vCPUs (AMD EPYC, Intel Xeon).", "r²SCAN single point, with a search for lower electronic states, in the DFT code, 2 runs (96 atoms): 336 to 1,225 s each on 8 vCPUs (AMD EPYC).", "r²SCAN single point, with a search for lower electronic states, in the DFT code, 3 runs (96 to 224 atoms): 23 to 81 s each on one H200.", "PBEsol stresses of the perfect crystal, for its lattice, in the DFT code (8 atoms): 54 s on 16 vCPUs (AMD EPYC).", "PBEsol single point, with a search for lower electronic states, in the DFT code (96 atoms): 19 s on one H200.", "PBEsol single point, with a search for lower electronic states, in the DFT code (96 atoms): 165 s on 8 vCPUs (AMD EPYC).", "RPBE stresses of the perfect crystal, for its lattice, in the DFT code (8 atoms): 49 s on 16 vCPUs (AMD EPYC).", "RPBE single point, with a search for lower electronic states, in the DFT code, 3 runs (96 to 224 atoms): 32 to 40 s each on one H200.", "RPBE single point, with a search for lower electronic states, in the DFT code (96 atoms): 156 s on 8 vCPUs (AMD EPYC).", "r²SCAN relaxation (224 atoms): 14 s on one H200.", "r²SCAN relaxation, 10 runs (224 atoms): 177 to 523 s each on 16 vCPUs (AMD EPYC, AMD EPYC 9755, Intel Xeon).", "r²SCAN relaxation, 13 runs (224 atoms): 12 to 27 s each on one H100.", "r²SCAN single point, with a search for lower electronic states, in the DFT code, 8 runs (224 atoms): 59 to 141 s each on one H100.", "PBEsol single point, with a search for lower electronic states, in the DFT code, 4 runs (224 atoms): 30 to 41 s each on one H100.", "RPBE single point, with a search for lower electronic states, in the DFT code, 2 runs (224 atoms): 47 to 53 s each on one H100."]}